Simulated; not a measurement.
{"what": "The passage of one Ga atom through monolayer h-BN with a 21.8° tilt boundary of pentagons and heptagons, with N–N bonds.", "series": ["Metals through monolayer h-BN with a 21.8° tilt boundary of pentagons and heptagons, with N–N bonds (the metal changes)", "Ga through openings in monolayer h-BN (the opening changes)"], "method": "Plane-wave PAW DFT in our DFT code, with a smooth cutoff about 510 eV, Gaussian smearing of 0.01 eV, a dipole correction and a search for lower electronic states at each minimum and top. Structures, and every value that names no other method, are from r²SCAN+rVV10 on Γ alone, at its own lattice constant. The values of HSE06+rVV10, rev-vdW-DF2, RPBE are single points at those structures, and not their own minima or saddles. HSE06's rVV10 has our DFT code's own fitted damping. RPBE has no dispersion. The periodic cell is neutral, with one guest, and the sheet free-standing, with no substrate, metal film or field. Energies are static, with no zero-point or thermal terms, and with collinear spin and no spin–orbit coupling.", "search": "The learned potential PET-MAD-S 1.6 proposed the structures: it dropped the atom on up to ten spots of each face (or of one, where they're alike) and put it at 16 random places in the sheet, all within 2.3 Å of the defect's middle, and relaxed 11 ways through, of which 1 had its minima relaxed in DFT. The minima and tops given here were then relaxed in r²SCAN+rVV10, with every atom free and the cell fixed, the tops by a climbing elastic band. The atom was also dropped into the widest channel in r²SCAN+rVV10 itself. The path is the lowest over all those hops, which may be joined through copies by symmetry. Hops that looked far lower than the highest weren't climbed. No path was tried on which the atom stays behind in place of one of the sheet's, so a lower route may exist.", "lab_check": "The barriers are unchecked, as we found no measured one for a metal's passage through a known opening. Against related measurements, mostly on supported sheets or bulk crystals, r²SCAN+rVV10 missed two of our marks. Taking a top under the free atom's energy plus 0.3 eV as passable, it gave 4 of 5 reported outcomes (3 of them inferred with DFT's help), but not the only one that was blocked, Au at bilayer silica. For K on graphene it gave a binding 46% (0.46 eV) stronger, and a height just over 7% lower, than those on graphite, against marks of 25% and 7%. It met our marks on 6 bond lengths in graphene's holes (1.2% off on average; 4 are EXAFS fits of N-doped carbon powders) and on adatoms' sites and magnetism (5 of 6 right, but not Co's site).", "known_errors": "The search can miss a lower path or minimum. A second one, with other random starts and twice the effort, moved 5 of 58 random cases' barriers by over 0.1 eV: one down by 0.4 eV (53%), and four up by 8 to 14%. Another learned potential led DFT to a barrier over 0.1 eV lower in 2 of 27 (by 4 to 5%), and to such a deeper minimum in 1 of 28 (by 7% of its binding). Cells about twice as large moved 10 barriers by 0.05 eV on average (1.5% of their mean, but 45% of the smallest), and their binding energies by up to 7%, though the cases that depend most on the k-mesh weren't among them. In 4 cases VASP, on the same structures, differed by up to 0.02 eV in the barrier (at most 8%) and up to 0.13 eV in the binding energy (29% of that one).", "definitions": "A minimum counts if the guest has pulled none of the sheet's atoms from its place and lies within 3.1 Å of the defect's axis, or else only where no other was found. A landing is the lowest such one that an atom dropped from that side relaxed into, which can lie within the sheet, or at which the proposed paths stopped at over 0.5 Å from the middle on that side, if the way from there has the same top. A barrier is the path's top over that landing, so it leaves out the energy to get away again afterwards. The binding energy is the free atom's and the empty sheet's, less that of the deepest minimum that counts, which needn't lie on the path. A height is over the sheet's middle plane, as that lies about the atom. The solid metal is α-Ga.", "empty_sheet": {"cell": "B48N48", "unstrained_lattice_constant_A": 2.499, "faces_are_alike": false, "widest_straight_channel_radius_to_the_nuclei_A": 1.58, "buckling_A": 2.12, "cell_moment_muB": {"r²SCAN+rVV10": 0.0, "HSE06+rVV10": 0.0, "rev-vdW-DF2": 0.0, "RPBE": 0.0}, "highest_filled_and_lowest_empty_level_from_the_upper_vacuum_eV": {"r²SCAN+rVV10": [-5.38, -2.06], "HSE06+rVV10": [-5.95, -1.81]}, "about": "The cell holds two opposed boundaries, 9.7 Å apart, and its sides were relaxed before the guest came. The second has the other element's like bonds, and the levels can be its."}, "free_atom_moment_muB": {"r²SCAN+rVV10": 1.0, "HSE06+rVV10": 1.0, "rev-vdW-DF2": 1.0, "RPBE": 1.0}, "energies": {"barrier_from_above_eV": {"r²SCAN+rVV10": 2.59, "HSE06+rVV10": 2.74, "rev-vdW-DF2": 2.57, "RPBE": 2.5}, "barrier_from_below_eV": {"r²SCAN+rVV10": 2.59, "HSE06+rVV10": 2.75, "rev-vdW-DF2": 2.57, "RPBE": 2.5}, "binding_energy_eV": {"r²SCAN+rVV10": 0.95, "HSE06+rVV10": 0.62, "rev-vdW-DF2": 0.62, "RPBE": 0.47}, "top_over_the_free_atom_eV": {"r²SCAN+rVV10": 1.64, "HSE06+rVV10": 2.13, "rev-vdW-DF2": 1.95, "RPBE": 2.03}, "deepest_minimum_over_the_solid_metal_eV": {"r²SCAN+rVV10": 2.08}, "top_over_the_solid_metal_eV": {"r²SCAN+rVV10": 4.67}, "deepest_minimum_over_an_adatom_on_the_perfect_sheet_eV": {"r²SCAN+rVV10": -0.63, "HSE06+rVV10": -0.31, "rev-vdW-DF2": -0.31, "RPBE": -0.54}, "top_over_an_adatom_on_the_perfect_sheet_eV": {"r²SCAN+rVV10": 1.96, "HSE06+rVV10": 2.43, "rev-vdW-DF2": 2.26, "RPBE": 1.96}}, "agreement": {"barrier_from_above": "The 4 functionals span 0.24 eV (9% of r²SCAN+rVV10's value), and agree on the sign.", "binding_energy": "The 4 functionals span 0.48 eV (51% of r²SCAN+rVV10's value), and agree on the sign.", "top_over_the_free_atom": "The 4 functionals span 0.49 eV (30% of r²SCAN+rVV10's value), and agree on the sign."}, "rates": {"about": "log₁₀ of the passages a second of an atom at the upper landing, by Arrhenius's law with an assumed, and not calculated, attempt frequency of 10¹³ per second. It leaves out getting away on the far side, and the atom's leaving by easier ways.", "at_100_C": {"r²SCAN+rVV10": -22.0, "HSE06+rVV10": -24.0, "rev-vdW-DF2": -21.7, "RPBE": -20.8, "spread_in_decades": 3.2}, "at_400_C": {"r²SCAN+rVV10": -6.4, "HSE06+rVV10": -7.5, "rev-vdW-DF2": -6.2, "RPBE": -5.7, "spread_in_decades": 1.8}}, "landing_from_above": {"height_A": 1.84, "nearest_neighbours_A": {"N": [1.85, 1.85]}, "guest_hirshfeld_moment_muB": 0.72, "guest_bader_charge_e": 1.13, "sheet_bonds_opened": ["N–N from 1.43 to 2.68 Å"], "largest_move_of_a_sheet_atom_A": 2.85, "cell_moment_muB": {"r²SCAN+rVV10": 1.0, "HSE06+rVV10": 1.0, "rev-vdW-DF2": 1.0, "RPBE": 1.0}, "highest_filled_and_lowest_empty_level_from_the_upper_vacuum_eV": {"r²SCAN+rVV10": [-5.3, -4.1], "HSE06+rVV10": [-5.87, -3.92]}}, "landing_from_below": {"height_A": -1.84, "nearest_neighbours_A": {"N": [1.85, 1.85]}, "guest_hirshfeld_moment_muB": 0.72, "guest_bader_charge_e": 1.13, "sheet_bonds_opened": ["N–N from 1.43 to 2.68 Å"], "largest_move_of_a_sheet_atom_A": 1.21, "cell_moment_muB": {"r²SCAN+rVV10": 1.0, "HSE06+rVV10": 1.0, "rev-vdW-DF2": 1.0, "RPBE": 1.0}, "highest_filled_and_lowest_empty_level_from_the_upper_vacuum_eV": {"r²SCAN+rVV10": [-5.5, -4.3], "HSE06+rVV10": [-6.08, -4.13]}}, "top_of_the_path": {"height_A": -0.85, "nearest_neighbours_A": {"N": [1.82, 1.87], "B": [2.03]}, "guest_hirshfeld_moment_muB": 0.09, "guest_bader_charge_e": 1.2, "sheet_bonds_opened": ["N–N from 1.43 to 2.74 Å", "B–N from 1.48 to 2.77 Å"], "largest_move_of_a_sheet_atom_A": 1.26, "cell_moment_muB": {"r²SCAN+rVV10": 1.0, "HSE06+rVV10": 1.0, "rev-vdW-DF2": 1.0, "RPBE": 1.0}, "highest_filled_and_lowest_empty_level_from_the_upper_vacuum_eV": {"r²SCAN+rVV10": [-5.62, -4.59], "HSE06+rVV10": [-6.19, -4.35]}, "energy_of_bending_the_sheet_alone_eV": 8.76}, "path": {"about": "From above to below, in r²SCAN+rVV10. Energies count from the landing from above, and the images' include the smearing's entropy.", "steps": [{"minimum_eV": 0.0, "height_A": 1.84, "nearest_neighbours_A": {"N": [1.85, 1.85]}}, {"hop": "climbed", "top_eV": 1.74, "images_height_A": [1.84, 1.82, 1.61, 1.13, 0.89], "images_eV": [0.0, 0.02, 0.45, 1.74, 1.69], "images_cell_moment_muB": [1.0, 1.0, 1.0, 1.0, 1.0]}, {"minimum_eV": 1.69, "height_A": 0.89, "nearest_neighbours_A": {"N": [1.84, 1.88, 2.09], "B": [2.14, 2.24]}}, {"hop": "climbed", "top_eV": 2.59, "images_height_A": [0.89, 0.84, 0.64, 0.42, 0.3, -0.05, -0.85, -1.8, -1.84], "images_eV": [1.69, 1.83, 2.05, 2.29, 2.41, 2.42, 2.59, 0.38, 0.0], "images_cell_moment_muB": [1.0, 1.0, 1.0, 1.0, 1.0, 1.0, 1.0, 1.0, 1.0]}, {"minimum_eV": 0.0, "height_A": -1.84, "nearest_neighbours_A": {"N": [1.85, 1.85]}}], "crosses_this_far_from_the_axis_A": 0.3}, "structures": {"about": "Cartesian positions in Å, from r²SCAN+rVV10, of the guest and of 24 of the sheet's atoms about its way.", "cell": [[13.253, 0.0, 0.0], [0.0, 19.338, 0.0], [0.0, 0.0, 14.0]], "empty": ["N -3.33 2.40 -0.68", "B -2.83 1.11 -0.91", "N -1.46 0.71 -0.86", "N 0.97 1.36 -0.62", "B -0.44 1.68 -0.63", "N -0.94 3.06 -0.43", "B -2.35 3.40 -0.40", "B 1.88 2.52 -0.53", "B 3.79 -1.11 -0.91", "B -2.35 -3.40 -0.40", "N -0.94 -3.06 -0.43", "N 2.93 0.00 -1.04", "B 3.79 1.11 -0.91", "B -0.01 -4.13 -0.19", "N -1.46 -0.71 -0.86", "B -0.44 -1.68 -0.63", "N 0.97 -1.36 -0.62", "B 1.54 0.00 -0.78", "N 1.41 -3.86 -0.24", "B 1.88 -2.52 -0.53", "N 3.30 -2.40 -0.68", "N -3.33 -2.40 -0.68", "B -2.83 -1.11 -0.91", "N -3.70 0.00 -1.04"], "landing_from_above": ["Ga -0.80 0.04 2.97", "N -3.31 2.34 0.59", "B -2.81 1.23 1.34", "N -1.47 1.36 1.87", "N 0.90 1.41 0.90", "B -0.49 1.92 1.00", "N -0.94 3.09 0.27", "B -2.36 3.37 0.22", "B 1.85 2.53 0.60", "B 3.78 -1.10 1.00", "B -2.36 -3.38 0.31", "N -0.95 -3.10 0.36", "N 2.90 0.01 1.13", "B 3.78 1.11 0.97", "B 0.00 -4.13 0.09", "N -1.47 -1.33 1.92", "B -0.50 -1.91 1.07", "N 0.90 -1.40 0.95", "B 1.47 0.01 1.02", "N 1.40 -3.85 0.28", "B 1.85 -2.53 0.68", "N 3.29 -2.40 0.79", "N -3.31 -2.34 0.66", "B -2.81 -1.21 1.39", "N -3.61 0.01 1.41"], "landing_from_below": ["Ga -0.80 -0.01 -2.97", "N -3.31 2.34 -0.63", "B -2.81 1.22 -1.37", "N -1.47 1.34 -1.90", "N 0.90 1.41 -0.94", "B -0.50 1.91 -1.05", "N -0.94 3.09 -0.33", "B -2.36 3.38 -0.28", "B 1.85 2.53 -0.66", "B 3.78 -1.11 -0.98", "B -2.36 -3.37 -0.25", "N -0.94 -3.09 -0.30", "N 2.90 0.00 -1.13", "B 3.78 1.10 -1.00", "B 0.00 -4.13 -0.02", "N -1.47 -1.35 -1.88", "B -0.49 -1.92 -1.02", "N 0.90 -1.41 -0.92", "B 1.47 0.00 -1.03", "N 1.40 -3.85 -0.21", "B 1.85 -2.53 -0.63", "N 3.29 -2.40 -0.74", "N -3.31 -2.34 -0.61", "B -2.81 -1.22 -1.35", "N -3.62 0.00 -1.41"], "top_of_the_path": ["Ga -0.36 -0.42 -1.41", "N -3.30 2.38 -1.20", "B -2.76 1.07 -1.44", "N -1.44 0.97 -2.04", "N 1.00 1.67 -1.70", "B -0.48 1.99 -1.78", "N -0.94 3.29 -1.36", "B -2.36 3.48 -1.10", "B 1.94 2.74 -1.40", "B 3.67 -1.11 -0.76", "B -2.42 -3.35 0.62", "N -1.00 -3.12 0.83", "N 2.87 0.00 -1.26", "B 3.80 1.10 -1.25", "B -0.02 -4.17 0.78", "N -1.39 -0.83 0.03", "B -0.50 -1.81 0.52", "N 0.90 -1.53 0.43", "B 1.52 0.33 -1.53", "N 1.39 -3.89 0.57", "B 1.85 -2.56 0.20", "N 3.22 -2.36 -0.26", "N -3.35 -2.28 0.25", "B -2.78 -1.06 -0.22", "N -3.55 -0.07 -0.94"]}, "run_times": ["relaxation with r²SCAN+rVV10 in our DFT code (2 atoms): 4 s on 8 vCPUs (AMD EPYC).", "starting structures, relaxed by the learned potential PET-MAD-S 1.6 (96 atoms): 104 s on 4 vCPUs (AMD EPYC).", "relaxation with r²SCAN+rVV10 in our DFT code (96 atoms): 42 s on 16 vCPUs (AMD EPYC).", "r²SCAN+rVV10 relaxations in our DFT code, with searches for lower electronic states, 15 runs (96 to 97 atoms): 32 to 632 s each on 16 vCPUs (AMD EPYC, AMD EPYC 9755, Intel Xeon).", "a search for resting places and paths, by the learned potential PET-MAD-S 1.6 (97 atoms): 2,047 s on 8 vCPUs (AMD EPYC).", "r²SCAN+rVV10 climbing elastic band in our DFT code, with a search for lower electronic states at its top, 2 runs (97 atoms): 797 to 2,487 s each on 16 vCPUs (AMD EPYC, Intel Xeon).", "single points in our DFT code, with searches for lower electronic states, by r²SCAN+rVV10, rev-vdW-DF2, RPBE, 5 runs (1 to 97 atoms): 68 to 297 s each on 16 vCPUs (AMD EPYC, Intel Xeon).", "HSE06+rVV10 single point in our DFT code, started from r²SCAN+rVV10's, with searches for lower electronic states, 3 runs (97 atoms): 19 to 20 s each on one H100.", "single points in our DFT code, with searches for lower electronic states, by r²SCAN+rVV10 (96 atoms): 186 s on 16 vCPUs (AMD EPYC).", "HSE06+rVV10 single point in our DFT code, started from r²SCAN+rVV10's, with searches for lower electronic states, 2 runs (1 to 96 atoms): 18 to 30 s each on one H200.", "r²SCAN+rVV10 relaxation of the solid metal in our DFT code (4 atoms): 29 s on 8 vCPUs (Intel Xeon)."]}